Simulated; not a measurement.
{"formula": "La3Ni8Ag", "space_group": "R3m", "property": "plasma frequency and Fermi velocity", "method": {"name": "r²SCAN", "program": "The DFT code and BoltzTraP2 26.3.1", "known_error": "In our tests on 28 metals, its plasma frequencies missed the measured ones by 13% in the median and were mostly too high, most of all in the magnets Fe and FeSn, at 1.7 and 2.6 times the measured."}, "notes": ["BoltzTraP2 interpolated the bands from 290 irreducible k-points. The sums over the Fermi surface are at 300 K, without spin–orbit coupling. The plasma frequency is Drude's, unscreened. All electrons are taken to have one mean free path λ, which isn't calculated. Correlations that make electrons heavier are left out."], "structure": {"cell": {"a": 5.056, "c": 25.102}, "sites": [["La", "3a", 0, 0, 0], ["La", "3a", 0, 0, 0.1283], ["La", "3a", 0, 0, 0.5136], ["Ni", "3a", 0, 0, 0.3175], ["Ni", "3a", 0, 0, 0.8186], ["Ni", "9b", 0.1686, 0.8314, 0.3997], ["Ni", "9b", 0.1676, 0.8324, 0.903], ["Ag", "3a", 0, 0, 0.6339]], "relaxed_in": "r²SCAN", "starting_structure": "a calculated one from the Alexandria database"}, "values": {"plasma_frequency_eV": 1.83, "rms_fermi_velocity_1e5_m_per_s": 1.86, "resistivity_times_mean_free_path_1e-16_ohm_m2": 28.8, "lowest_plasma_frequency_eV": 1.68, "highest_plasma_frequency_eV": 1.91, "resistivity_times_mean_free_path_along_best_axis_1e-16_ohm_m2": 26.7, "resistivity_times_mean_free_path_along_worst_axis_1e-16_ohm_m2": 34.2}, "ground_state": {"method": "r²SCAN", "program": "dft", "energy_above_hull_meV_per_atom": 40, "magnetic_order": "none"}, "notes_on_the_results": {"notes": ["The plasma frequency is 1.91 eV in the ab plane and 1.68 along c, with a root mean square of 1.83. On their own k-mesh, these sums have 0.57 states per eV and atom at the Fermi level.", "The resistivity times λ is 26.7 × 10⁻¹⁶ Ω m² in the ab plane and 34.2 along c, with a harmonic mean of 28.8."]}, "run_times": {"this_property": ["r²SCAN single point with band energies (12 atoms, 256 k-points, bands at 58 k-points): 72 s on 4 vCPUs (Intel Xeon).", "r²SCAN single point with band energies, 4 runs (12 atoms, 256 k-points): from 16 s (bands at 132 k-points) to 65 s (bands at 320 k-points) on 16 vCPUs, summing to 2.4 min.", "BoltzTraP2, band interpolation and Boltzmann transport, 3 runs (12 atoms, 10 bands): from 4 s (58 irreducible k-points) to 4 s (290 irreducible k-points) on 4 vCPUs (Intel Xeon), summing to 12 s.", "Together these used 44 vCPU-minutes."]}}